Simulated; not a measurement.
{"property": "core-level binding energies and their shifts (XPS)", "surface": "bare GaN(10-10)", "species": "CO2 (carbon dioxide), adsorbed whole. Its C is bonded to 1 N of the surface; 2 of its O are each bonded to 1 Ga of the surface.", "structure_from": "r²SCAN+rVV10 in our DFT code relaxed it, after a search with a learned potential. It's the lowest structure found in which the adsorbate stays whole, and its reactions, which may lead lower, weren't searched for. In that functional it lies at -1.82 eV from the clean slab and the free adsorbate.", "series": ["Core levels after adsorption of oxidants on bare GaN(10-10), changing the oxidant", "Core levels after adsorption of CO2 on the bare nonpolar faces of hexagonal semiconductors, changing the compound"], "slab": "The slab was cut from the bulk crystal, with 4 bilayers and a bare, relaxed back. The lowest 2 are held. Here its cell has 48 Ga, 48 N, 2 O and C in all, on 0.99 nm², which makes 1.01 of the added species per nm².", "definition": "A binding energy is the energy that takes one electron out of that atom's core shell, with the other electrons relaxed and the nuclei held, as in the main line of an X-ray photoelectron spectrum (XPS). It counts from the clean face's vacuum level, with the substrate's own lines held where they are on the clean face, as spectra are aligned in practice. A measured spectrum counts from the sample's Fermi level, and so lies several eV lower, so it's the distances between the lines here, the substrate's included, that compare with one. A shift is this line less the other, so that a positive one is a higher binding energy. Its initial-state part is the change in the depth of the shell's Kohn–Sham level without a hole, and its final-state part is the rest, which is negative where the hole is better screened. Satellites, multiplets and vibrations are left out.", "method": "Plane-wave PAW DFT in VASP 6.6.1, in r²SCAN, HSE06 and PBEsol, all on that one structure, with a cutoff of 450 eV, real-space projectors, Gaussian smearing of 0.05 eV, the Γ point, and the Coulomb kernel cut off across the vacuum. The PAW files are Ga_d, N_GW, O and C. Each energy is the difference of two self-consistent total energies, with and without the hole (ΔSCF). The hole is spherical and has no spin, and the rest of the core is frozen. The runs have no spin. The electron leaves the slab. Our own classical correction turns the thin slab, with a hole in every cell, into a thick solid with one hole. It treats the hole as a charge in a layered dielectric (after Komsa and Pasquarello, Phys. Rev. Lett. 110, 095505, 2013), whose permittivity is the slab's own answer to a field in r²SCAN. With a hole the bands' fillings are held, with few or no empty bands, so VASP's warnings of too few bands and of their order are expected. The energy is minimised until a step gains under 3 meV, or for at most 16 steps (twice, if those still gain over 30), in PBEsol from the ground state's orbitals, and then in each other functional from the last one's. That aims at the state which grows out of the ground state, though where the hole pulls an empty level down, electrons can drift into it. Charges are Bader's, from critic2, and count the hole's own. They're only a rough guide to a shift, since a hole makes its atom's basin swell, and the border between two atoms of one element moves easily. So a species' gain of Bader electrons overstates what the hole draws from the slab, most of all where its atom is bonded to the surface. A bond here is a distance within about 0.4 Å of the sum of two covalent radii.", "scale": "The calculation gives only differences, so each functional is made to match one measured line of each element, which no shift depends on: O 1s at 539.9 eV in H2O gas (as given by Ozaki et al., 2016); C 1s at 290.84 eV in CH4 gas (as given by Wang and Chong, 2025); Ga 2p3/2 at 1116.4 eV from the Fermi level in gallium (as given by the X-Ray Data Booklet), with HSE06 made to match r²SCAN on GaMe3 gas instead; N 1s at 405.52 eV in NH3 gas (as given by Jana and Herbert, 2023). ", "known_errors": "Our lab check was on OH, water and small molecules on oxides, half of them on TiO₂. r²SCAN missed 14 measured shifts between two lines of one element in one sample by 0.30 eV on average, or 11% of their mean size (HSE06 by 0.31 eV and PBEsol by 0.29 eV), and by 1.1 at most, and had the right sign in 14 of the 14 of 0.2 eV or more. It missed 4 distances between lines of unlike elements by 0.34 eV on average, or 0.16% (HSE06 by 0.26 eV and PBEsol by 0.53 eV), and by 0.5 at most. That met our own marks. It had no case like this one, with such a species on this sort of substrate, so these values' errors may be larger. The scale of Ga is set in a metallic crystal, and carries over to other materials less well. On such scales r²SCAN's binding energies of gases were off from measurements by -0.1 to +0.1 eV for Sn, -1.2 to -0.3 eV for Ti, -1.1 to -0.3 eV for Cr, +0.3 to +0.4 eV for Fe and +0.2 to +0.9 eV for Co (at most 0.3%), and no other element was tested. A distance between such a line and another element's has that error too, and shifts between like compounds should be surer. On the molecules by which we chose the PAW files, r²SCAN's shifts differed on average from those of all-electron PySCF, whose whole core relaxes, by 0.03 eV for O (2%; 8 molecules; 0.05 eV in the final-state part alone), 0.05 eV for C (1%; 10 molecules; 0.03 eV in the final-state part alone), 0.04 eV for Ga (2%; 4 molecules; 0.29 eV in the final-state part alone) and 0.04 eV for N (1%; 8 molecules; 0.02 eV in the final-state part alone). In tests on a few insulators and semiconductors, a line moved by 0.03 eV on average and 0.16 at most with the holes twice as far apart, at the same coverage (21 holes, in PBEsol); by 0.03 eV on average and 0.10 at most with a thicker slab (9 holes, in PBEsol); by 0.01 eV on average and 0.08 at most with a finer k-mesh (15 holes, in PBEsol); by 0.03 eV on average and 0.13 at most with a cutoff of 600 eV and exact projectors (9 holes, in r²SCAN). Between our thin slabs of one compound, the distance of the substrate's own lines from each other varies by up to about 0.4 eV (0.7 in SrTiO₃). No shift of a surface species from a free molecule was checked against measurements, and such a one also has the error of the face's vacuum level. The lines are for this coverage, and include the field of the species in the other cells. In three PBEsol tests outside metals, a quarter of the coverage moved a line by 0.14 to 0.37 eV, or 14 to 27% of the species' change to the vacuum level. A line also depends on its structure: bonds 0.02 Å shorter moved one molecule's Hf 4f by 0.22 eV.", "substrate": {"about": "Its own lines are of a hole on one atom near the clean slab's middle, which is only 5 Å under its outermost atoms, moved by their initial-state shifts to the mean of that element's atoms there.", "binding_energy_eV": {"Ga 2p3/2": {"r²SCAN": 1121.56, "HSE06": 1121.52, "PBEsol": 1121.49}, "N 1s": {"r²SCAN": 401.79, "HSE06": 401.79, "PBEsol": 402.08}}, "electronic_permittivity_in_the_slab's_middle_in_r²SCAN": 6.0, "change_of_the_vacuum_level_from_the_clean_face's_in_r²SCAN_eV": 0.61}, "lines": [{"line": "O 1s", "atom": "O1", "which_is": "O in CO2, bonded to C, and to Ga of the surface", "atoms_like_it_with_itself": 2, "bond_lengths_ang": {"C": [1.29], "surface Ga": [2.08]}, "height_over_the_clean_face's_outermost_heavy_atom_ang": 1.8, "binding_energy_eV": {"r²SCAN": 536.53, "HSE06": 536.5, "PBEsol": 536.62}, "shifts": [{"from": "free CO2's O bonded to C", "eV": {"r²SCAN": -4.91, "HSE06": -4.93, "PBEsol": -4.81}, "initial-state_part_in_r²SCAN_eV": -1.65, "final-state_part_in_r²SCAN_eV": -3.26}], "in_r²SCAN": {"bader_charge_without_and_with_the_hole_e": [-1.19, -0.7], "species'_gain_of_bader_electrons_with_the_hole": 0.47, "correction_for_the_hole's_images_already_included_eV": 3.24}}, {"line": "C 1s", "atom": "C2", "which_is": "C in CO2, bonded to 2 O, and to N of the surface", "atoms_like_it_with_itself": 1, "bond_lengths_ang": {"O": [1.27, 1.29], "surface N": [1.39]}, "height_over_the_clean_face's_outermost_heavy_atom_ang": 1.1, "doubt": "Its energy was slow to settle, probably as electrons drifted into a level that the hole pulls down. So every functional's value may include some or all of that transfer, and a measured line may be split, or lie higher. ", "binding_energy_eV": {"r²SCAN": 293.72, "HSE06": 293.98, "PBEsol": 293.58}, "shifts": [{"from": "free CO2's C bonded to 2 O", "eV": {"r²SCAN": -3.91, "HSE06": -3.93, "PBEsol": -3.8}, "initial-state_part_in_r²SCAN_eV": -0.39, "final-state_part_in_r²SCAN_eV": -3.52}], "in_r²SCAN": {"bader_charge_without_and_with_the_hole_e": [2.04, 0.69], "species'_gain_of_bader_electrons_with_the_hole": 0.98, "correction_for_the_hole's_images_already_included_eV": 3.15}}, {"line": "Ga 2p3/2", "atom": "Ga3", "which_is": "surface Ga bonded to 3 N, and to O of the species", "atoms_like_it_with_itself": 1, "bond_lengths_ang": {"N": [1.87, 1.95, 1.95], "species O": [2.16]}, "height_over_the_clean_face's_outermost_heavy_atom_ang": 0.0, "binding_energy_eV": {"r²SCAN": 1122.11, "HSE06": 1122.14, "PBEsol": 1122.0}, "shifts": [{"from": "the substrate's own line", "eV": {"r²SCAN": 0.55, "HSE06": 0.62, "PBEsol": 0.51}, "initial-state_part_in_r²SCAN_eV": 0.29, "final-state_part_in_r²SCAN_eV": 0.26}], "in_r²SCAN": {"bader_charge_without_and_with_the_hole_e": [1.66, 1.94], "correction_for_the_hole's_images_already_included_eV": 3.0}}, {"line": "Ga 2p3/2", "atom": "Ga4", "which_is": "surface Ga bonded to 3 N, and to O of the species", "atoms_like_it_with_itself": 1, "bond_lengths_ang": {"N": [1.91, 1.91, 1.94], "species O": [2.08]}, "height_over_the_clean_face's_outermost_heavy_atom_ang": 0.0, "binding_energy_eV": {"r²SCAN": 1122.65, "HSE06": 1122.74, "PBEsol": 1122.49}, "shifts": [{"from": "the substrate's own line", "eV": {"r²SCAN": 1.09, "HSE06": 1.22, "PBEsol": 1.0}, "initial-state_part_in_r²SCAN_eV": 0.88, "final-state_part_in_r²SCAN_eV": 0.21}], "in_r²SCAN": {"bader_charge_without_and_with_the_hole_e": [1.65, 1.91], "correction_for_the_hole's_images_already_included_eV": 2.99}}, {"line": "N 1s", "atom": "N5", "which_is": "surface N bonded to 3 Ga, and to C of the species", "atoms_like_it_with_itself": 1, "bond_lengths_ang": {"Ga": [1.94, 1.94, 1.94], "species C": [1.39]}, "height_over_the_clean_face's_outermost_heavy_atom_ang": -0.3, "binding_energy_eV": {"r²SCAN": 402.7, "HSE06": 402.74, "PBEsol": 402.92}, "shifts": [{"from": "the substrate's own line", "eV": {"r²SCAN": 0.91, "HSE06": 0.95, "PBEsol": 0.84}, "initial-state_part_in_r²SCAN_eV": 0.17, "final-state_part_in_r²SCAN_eV": 0.74}], "in_r²SCAN": {"bader_charge_without_and_with_the_hole_e": [-1.51, -1.3], "correction_for_the_hole's_images_already_included_eV": 3.04}}], "agreement_of_the_functionals": {"shifts_whose_sign_they_agree_on": 5, "shifts_whose_sign_they_disagree_on": 0, "their_mean_span": "0.14 eV, or 6% of the shifts' mean size"}, "clean_face's_top_atoms'_binding_energies_in_r²SCAN_eV": ["N bonded to 3 Ga, 0.0 Å deep: 400.98", "Ga bonded to 3 N, 0.3 Å deep: 1122.21", "Ga bonded to 4 N, 0.8 Å deep: 1121.22", "N bonded to 4 Ga, 0.9 Å deep: 402.21"], "structure": {"about": "In Å, with z along the outward normal. The atoms with lines are numbered, and the rest of the species and the slab's nearest atoms follow.", "cell_ang": [[10.845, 0.0, 0.0], [-4.937, 9.095, 0.0], [0.0, 0.0, 21.0]], "atoms": ["O1 0.00 0.00 0.00", "C2 -0.52 0.95 -0.70", "Ga3 -1.85 3.40 -1.75", "Ga4 0.53 -0.97 -1.77", "N5 -0.39 0.72 -2.06", "O -1.09 2.01 -0.28", "N -2.74 5.04 -1.70", "N -0.45 -2.41 -2.57", "N 2.26 -0.94 -2.57", "Ga -2.17 0.40 -2.76", "Ga 0.84 2.04 -2.76", "N -2.99 2.12 -2.67", "N -0.15 3.66 -2.67", "N -1.73 -0.15 -4.55", "N 1.07 1.37 -4.55", "Ga -4.44 4.94 -2.49", "Ga -1.73 6.41 -2.49", "Ga 1.98 -0.35 -4.50", "Ga -0.79 -1.85 -4.50", "Ga 3.30 0.54 -2.00", "Ga -2.26 -2.48 -2.00", "N 2.44 2.12 -1.79", "N -3.11 -0.89 -1.79", "Ga -3.29 2.75 -4.52", "Ga -0.52 4.25 -4.52", "Ga 0.84 5.12 -2.00", "Ga -4.76 2.08 -2.00", "Ga -0.65 1.19 -5.41"]}, "run_times": ["the ground state of a slab in VASP, in PBEsol and then r²SCAN and then HSE06, with its answer to a field (99 atoms): 1,666 s on 16 vCPUs (AMD EPYC).", "a core hole of a slab in VASP, in PBEsol and then r²SCAN and then HSE06, 5 runs (99 atoms): 986 to 1,673 s each on 16 vCPUs (AMD EPYC, Intel Xeon)."]}